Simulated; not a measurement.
{"formula": "Zr(PO4)F", "space_group": "C2/c", "property": "point defect", "of": {"defect": "Cl on O's site", "site": ["O", "8f", 0.1553, 0.0084, 0.408]}, "method": {"name": "r²SCAN supercell at one k-point, searched from several starting structures in PBEsol, corrected for its size, and set against HSE06's band edges", "program": "VASP 6.6.1, with our DFT code for the band edges and the permittivity, and pydefect 0.10.1 for the correction"}, "notes": ["Charges from +1 to −1 were calculated, in a supercell of 70 atoms whose images lie 10.7 Å apart. There, at one mean-value k-point, away from Γ, VASP relaxed twelve defect structures with PBEsol, and then, with r²SCAN, the best at each charge that the defect held. A relaxation stops, often at its first step in the second functional, once it is predicted to gain under 4 meV more in the first or 8 meV in the second, and that gain is counted. One that runs out of steps may have up to 50 meV left. The size correction (after Kumagai and Oba) uses a static permittivity of 7.9 to 10.6 by axis. Of two sites it is on the one that is lowest at a charge of +1, by 0.15 eV in PBEsol. Its other charges were started only there, and on another site its levels may differ.", "The remaining notes are on the crystal's structure and ground state.", "The gap in r²SCAN is typically 20 to 30% too narrow, by our tests."], "caution": "Some of these results are doubtful; see the notes after them.", "structure": {"cell": {"a": 7.717, "b": 7.373, "c": 7.715, "beta": 117.81}, "sites": [["Zr", "4c", 0.25, 0.25, 0], ["P", "4e", 0, 0.1303, 0.25], ["O", "8f", 0.0978, 0.2494, 0.1585], ["O", "8f", 0.1553, 0.0084, 0.408], ["F", "4e", 0, 0.6632, 0.25]], "relaxed_in": "r²SCAN", "starting_structure": "a guess, made by putting other elements into another crystal's structure, and relaxing or resizing it with learned potentials"}, "values": {"host_band_gap_eV": 6.13, "stable_charges": [1, -1], "transition_levels": [{"charges": "+1/-1", "above_valence_band_eV": 4.58, "below_conduction_band_eV": 1.56}], "formation_energy_with_fermi_level_at_valence_band_top_eV": {"+1": -2.48, "0": 2.36, "-1": 6.67}, "formation_energy_with_fermi_level_in_mid_gap_eV": 0.58, "growth_for_these_energies": {"favours_the_defect": "most", "chemical_potentials_from_elements_at_0_K_eV": {"Cl": -1.44, "O": -3.41}, "in_equilibrium_with": ["the phases into which the crystal would decompose, in its place", "elemental P", "solid ZrP₂O₇ (structure by analogy)", "solid Zr₂O(PO₄)₂ from the Materials Project", "solid ZrCl₄ from the Materials Project"]}, "capture_of_a_carrier": {"charge_before": -1, "captures": "hole", "zero_phonon_line_eV": 4.3, "relaxation_energy_eV": 1.47, "mean_phonon_energy_meV": 89, "huang_rhys_factor": 16.6, "classical_barrier_to_nonradiative_capture_eV": 1.36, "emission_peak_if_radiative_eV": 2.83, "emission_width_at_300_K_eV": 0.88}}, "ground_state": {"method": "r²SCAN", "program": "our DFT code", "energy_above_hull_meV_per_atom": 7, "magnetic_order": "none"}, "notes_on_the_results": {"notes": ["Aligned by the mean electrostatic potential, HSE06's valence-band top lies 0.80 eV below r²SCAN's, and its conduction-band bottom 0.42 eV above r²SCAN's, whose gap is 4.91 eV with the supercell's settings. Unless it is said below, a deep level stays put while those edges move, so its depth changes by that edge's shift.", "The level (+1/−1) takes more than one electron at once (negative U), and there the charge 0 lies 0.27 eV higher.", "At a charge of +1, it has 1 P at 2.08 Å and 1 Zr at 2.71 Å, where O had 1 P at 1.54 Å and 1 Zr at 2.05 Å, and lies 0.6 Å off the site. At a charge of −1, it has 1 Zr at 2.36 Å and 1 F at 2.82 Å, where O had 1 P at 1.54 Å, 1 Zr at 2.05 Å and 1 F at 3.01 Å (of which 1 P is now 3.22 Å away), and lies 0.7 Å off the site, and one P atom has moved 1.4 Å away from the defect's site.", "These energies put the crystal 7 meV per atom above its competing phases of other formulas, which is within the functional's error, so it is taken as level with them, which narrows the chemical potentials' range or fixes them.", "At a charge of −1 the defect can capture a hole from the valence-band top, which frees 4.30 eV. The atoms then move, by 2.6 amu^½ Å in mass-weighted distance, and give 1.47 eV to phonons, so the emission peaks at 2.83 eV. Of that relaxation, 0.36 eV is the correction for the cell's size, mostly for the ions' polarisation beyond it. The motion and its forces are only those within the cell. By the forces that set off that motion, the phonons' mean energy is 89 meV, and so the Huang–Rhys factor is 17. That makes the band 0.85 eV wide at half its height in the cold, and 0.88 eV at 300 K. The two states' parabolas cross 1.4 eV up, which is the classical barrier to capture without light. Any error in HSE06's gap passes into these energies. This capture is at the level (0/−1), 4.30 eV above the valence-band top and 1.83 eV below the conduction-band bottom. That isn't among the levels above, since the state at a charge of 0 misses being stable by 0.27 eV where it comes nearest. In that state, with one unpaired electron and 45% of the atoms' spin on one P, it has 1 Zr at 2.36 Å and 1 F at 2.88 Å, where O had 1 P at 1.54 Å, 1 Zr at 2.05 Å and 1 F at 3.01 Å (of which 1 P is now 3.05 Å away), and lies 0.6 Å off the site, and one P atom has moved 1.2 Å away from the defect's site. Stiff modes rule the phonons' mean energy, so the Huang–Rhys factor is a lower bound. The hole is taken from its band's edge, though by this method it first traps itself in this crystal, by 0.98 eV, which would lower the zero-phonon line by as much. In our tests in GaN, this method's emission peaks were 0.15 to 0.9 eV too low.", "Cl₂, F₂ and O₂ are taken as no richer than at 1000 K and 1 bar, and all else is at 0 K. With the Fermi level less than 2.48 eV above the valence-band top its energy is below zero, so it would form until it had pushed the Fermi level back. The supercell's shape and volume were held, and the strain around this Cl reaches its images, so the formation energies may be too high or too low.", "Only the nearest neighbours are listed, so longer bonds may be left out. HSE06 often makes so wide a gap too narrow, by a few tenths of an eV or, in the widest, by over 2 eV, so levels may lie further from one edge or both than is given, and one just inside the true gap may be missed. The edges' error also passes into the formation energies of charged states, and of those with a shallow or localised carrier."], "on_the_method": {"known_error": "Twenty donors' levels were 0.15 eV from measured ones on average, but the seven deeper than 0.1 eV were 0.4 off and the worst 1.4; formation energies were 0.5 eV off for Schottky and Frenkel pairs, nearly all in halides, and a like calculation of neutral oxygen vacancies was 0.8 eV off."}}, "run_times": {"this_property": ["Our DFT code, r²SCAN single point (14 atoms, 45 k-points): 8 s on 4 vCPUs (Intel Xeon).", "Our DFT code, HSE06 single point with band energies (14 atoms, 45 k-points, bands at 5 k-points): 53 s on 16 vCPUs (Intel Xeon).", "Our DFT code, r²SCAN single point with band energies (14 atoms, 96 k-points, bands at 4 k-points): 11 s on 4 vCPUs (Intel Xeon).", "Our DFT code, r²SCAN DFPT Γ-point phonons, permittivity and Born charges with their ground state (14 atoms, 45 k-points, further k-points of its own for the field's response): 35 s on 16 vCPUs (Intel Xeon).", "pydefect, finite-size charge corrections, 12 runs: 2 to 3 s each on 4 vCPUs, summing to 27 s.", "Its runs, timed or not, include those on the perfect crystal, and any on an element, but not those behind its hull of competing phases."]}}